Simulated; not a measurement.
{"formula": "Fe2Ni3Pt2", "space_group": "C2/m", "property": "magnetocrystalline anisotropy and orbital moments", "method": {"name": "r²SCAN with spin–orbit coupling, in the projected form, by second variation, summed by tetrahedra", "program": "dft", "known_error": "On 20 ferromagnetic metals in our tests, given their measured structures and orders, it had the measured easy direction for 16 and the anisotropy constant within a factor of two for 10, but another order can reverse its sign. r²SCAN has no unique form for spins that can tilt. On 60 random magnets with small cells, in the DFT code but with smearing, older PAW data and coarser k-meshes, the spin–orbit part in its multicollinear form, which we trust less, differed from the projected form's by a median of 21%, and had the other sign for 6. In the projected form, second variation came within 10% of self-consistent runs for 56 of the 58 of those that had both."}, "notes": ["The anisotropy field is 2K/M, the magnetic hardness is √(K/μ₀M²), and the bound on the energy product is for a coercivity as large as that field.", "With so heavy an element, second variation can be a third off a self-consistent result.", "The anisotropy is for 0 K, and includes the dipolar energy. We haven't tested the orbital moments against measurements.", "An element's sites are numbered as they come in the structure.", "The remaining notes are on the crystal's structure and ground state.", "r²SCAN puts the magnetic metals Cr, Fe and Co too low in energy beside many of their compounds, so one that has been made can seem unstable, most of all where that element is among its competing phases.", "r²SCAN can give a metal moments that are too large, or that the real one lacks, and can choose the wrong order."], "values": {"anisotropy_constant_MJ_per_m3": 3.2, "anisotropy_energy_meV_per_magnetic_atom": 0.35, "easy_axis": "[1 0 −0.02]", "hard_axis": "[0.10 0 1]", "direction_is_clear_of_the_k_point_error": true, "anisotropy_field_T": 6.5, "magnetic_hardness_parameter": 1.63, "bound_on_the_energy_product_kJ_per_m3": 300, "spin_magnetisation_T": 1.23, "orbital_moments_μB": {"spins along [1 0 −0.02]": {"Fe": 0.065, "Ni1": 0.023, "Ni2": 0.05, "Pt": 0.086}, "spins along b": {"Fe": 0.07, "Ni1": 0.054, "Ni2": 0.033, "Pt": 0.1}}}, "structure": {"cell": {"a": 8.304, "b": 3.643, "c": 5.831, "beta": 97.46}, "sites": [["Fe", "4i", 0.1418, 0, 0.4157], ["Ni", "2a", 0, 0, 0], ["Ni", "4i", 0.2894, 0, 0.8578], ["Pt", "4i", 0.4241, 0, 0.2785]], "relaxed_in": "r²SCAN", "starting_structure": "a calculated one from the Alexandria database"}, "ground_state": {"method": "r²SCAN", "program": "dft", "energy_above_hull_meV_per_atom": 76, "magnetic_order": "ferromagnetic"}, "notes_on_the_results": {"notes": ["Spin–orbit coupling is added to the collinear state by second variation. In r²SCAN the spin moments within atomic spheres are Fe 3.19, Ni1 0.80, Ni2 0.84, Pt 0.40 μB. The magnetic atoms are taken to be those of Fe, Ni1 and Ni2.", "The easiest direction is [1 0 −0.02]. Spins along b cost 0.349 meV per magnetic atom more, and along [0.10 0 1], the hardest, 0.657. The barrier between the first two is K = 3.20 MJ/m³, to within about 0.14 from the k-points and how they are summed.", "In meV per magnetic atom, the energy along b less that along [1 0 −0.02] is made of +0.329 from spin–orbit coupling in second variation with smearing, +0.019 from removing the smearing and +0.002 from the dipolar fields between the atoms (without a sample's shape). Half the change in each element's spin–orbit energy is Fe −0.071, Ni −0.105, Pt +0.492. That splits what two elements cause together equally between them, and would add up to the first part if second order were exact.", "Orbital moments are means over a site's atoms, projected on orthogonalised (Löwdin) atomic orbitals, in second variation, and positive where parallel to the atom's spin.", "The dipolar part is summed over the spin density of the run without spin–orbit coupling. It leaves out each atom's field on itself, taking an atom to be all the points that lie nearest to it.", "In its projected form, r²SCAN sees the spin density only along the direction that is being tested, so a tilt of the spins away from that direction has no exchange field.", "The finest k-mesh has 3,840 points. The directions' energies are summed on it by tetrahedra, which have no smearing but converge more slowly with the k-mesh. The density, the spin and orbital moments and the elements' shares have a Gaussian smearing of 0.1 eV. The PAW data and the cutoff, of 627 eV, are the defaults of the DFT code."]}, "run_times": {"this_property": ["r²SCAN single point (7 atoms, 480 k-points, spin-polarised): 36 s on 4 vCPUs (Intel Xeon).", "NumPy and SciPy, dipolar sum over the spin density: 2 s on 4 vCPUs (Intel Xeon).", "r²SCAN single point with force-theorem magnetic anisotropy, continued from the converged state (7 atoms, 480 k-points, 3,840-point k-mesh for the non-self-consistent bands, spin-polarised): 5.3 min on 4 vCPUs (Intel Xeon).", "Together these used 24 vCPU-minutes."]}}